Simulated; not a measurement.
{"formula": "YScN2", "space_group": "R-3m", "property": "surface energy and band edges", "of": {"face": "(1 0 -1 4)", "termination": "YScN2, with YScN2 at 2.35 Å beneath it as cut"}, "method": {"name": "r²SCAN on a slab, with HSE06 for the band edges that are marked so", "program": "dft", "known_error": "In our tests on ten faces, ionisation energies were on average 0.4 eV off in HSE06 and 0.8 in r²SCAN, and up to 1.1 and 1.7 too low (MgO), and seven faces' affinities 0.3 and 0.4 eV off on average, and up to 0.9 and 1.2; the surface energy is untested."}, "notes": ["The cut breaks 9.0 Sc–N (2.31 Å) and 9.0 Y–N (2.40 Å) bonds per nm², for the two new faces together.", "The slab is bare and stoichiometric. A learned potential (PET-OMat) chose its cut and starting positions, from which r²SCAN relaxed it, with its middle held. A reconstruction may have been missed."], "caution": "The crystal's structure or ground state is in some doubt; see the notes after the results.", "structure": {"cell": {"a": 3.326, "c": 16.288}, "sites": [["Y", "3a", 0, 0, 0], ["Sc", "3b", 0, 0, 0.5], ["N", "6c", 0, 0, 0.2452]], "relaxed_in": "r²SCAN", "starting_structure": "a calculated one from the Materials Project", "slab": {"atoms": 40, "thickness_A": 23.5, "surface_cell": {"a": 3.33, "b": 6.65, "gamma": 90.0}}}, "values": {"surface_energy_J_per_m2": 1.16, "ionisation_energy_eV": 3.49, "electron_affinity_eV": 3.08, "ionisation_energy_hse06_eV": 3.82, "electron_affinity_hse06_eV": 2.87, "gap_at_face_eV": 0.41, "tensile_surface_stress_averaged_over_directions_N_per_m": 2.9, "outer_atoms_move_out_from_slab_middle_A": {"N": -0.09, "Y": 0.03, "Sc": -0.16}}, "ground_state": {"method": "r²SCAN", "program": "dft", "energy_above_hull_meV_per_atom": 59, "magnetic_order": "none"}, "notes_on_the_results": {"notes": ["The remaining notes are on the crystal's structure and ground state.", "In r²SCAN, a gap as narrow as this crystal's is often half the real one, or less."]}, "run_times": {"this_property": ["The learned potential PET-OMat, first guess at the structure, which DFT may not use (4 atoms): 9 s on 4 vCPUs (AMD EPYC).", "The learned potential PET-OMat, screening and relaxations of candidate slabs, 3 runs (at most 128 atoms): from 29 s (1 face) to 66 s (13 faces) on 16 vCPUs (AMD EPYC), summing to 2.1 min.", "r²SCAN relaxation in a fixed cell, 8 runs (cell with vacuum): from 14 s (28 atoms, 28 k-points, 4 steps) to 51 s (80 atoms, 12 k-points, 5 steps) on 16 vCPUs (AMD EPYC), summing to 4.4 min.", "r²SCAN single point, 11 runs (cell with vacuum): from 11 s (40 atoms, 6 k-points) to 66 s (80 atoms, 20 k-points) on 16 vCPUs (AMD EPYC), summing to 5.3 min.", "r²SCAN single point, 4 runs: from 8 s (4 atoms, 675 k-points) to 16 s (28 atoms, 15 k-points, cell with vacuum) on 4 vCPUs, summing to 45 s.", "r²SCAN single point with band energies, 4 runs (cell with vacuum): from 34 s (40 atoms, 45 k-points, bands at 28 k-points) to 89 s (80 atoms, 20 k-points, bands at 20 k-points) on 16 vCPUs (AMD EPYC), summing to 4.6 min.", "r²SCAN single point with band energies, 2 runs (4 atoms, bands at 1 k-point): 4 s (256 k-points) and 5 s (432 k-points) on 4 vCPUs (AMD EPYC).", "HSE06 single point (4 atoms, 256 k-points): 5 s on 16 vCPUs (AMD EPYC).", "HSE06 single point, 4 runs (cell with vacuum): from 28 s (28 atoms, 15 k-points) to 1.7 min (56 atoms, 6 k-points) on 16 vCPUs (AMD EPYC), summing to 4.8 min.", "Together these used 5.7 vCPU-hours.", "These runs were for 4 cuts of its faces together."]}}